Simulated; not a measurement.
{"formula": "Zr5InSb3", "space_group": "P6_3/mcm", "property": "relaxed structure and formation energy", "method": {"name": "r²SCAN", "program": "dft", "known_error": "On compounds other than oxides and halides in our tests, it missed measured formation enthalpies by 0.06 eV per atom and volumes by 1.6% on average. Its competing phases and elements may have used any of our builds. Put on one zero, their energies agreed within 0.13 meV per atom in nine of ten, but about one magnetic run in fifty ended in another state."}, "notes": ["A learned potential took the relaxation's first steps, and DFT finished it. No distortion of lower symmetry was looked for, except any that an order of spins or orbitals brings, so the crystal may be unstable against one.", "The values with spin–orbit coupling rest on a further run, with no atom moved. All the others leave it out.", "The hull is built from a list of measured and predicted phases of these elements, in the same method. Most of those were relaxed by a learned potential and then loosely by DFT, which in a few left the potential's cell as it was.", "In our tests the cohesive energies of 22 transition metals missed by 0.4 eV per atom on average, and a compound carries its elements' errors in proportion.", "The states at the Fermi level are averaged over about 0.1 eV.", "A label such as Zr1 counts that element's sites, in the structure's order.", "The formation energy is relative to ω-Zr (lower in r²SCAN than its usual form), tetragonal In and rhombohedral Sb.", "Our list of phases has no other structure of this formula, so none was compared."], "structure": {"cell": {"a": 8.791, "c": 5.906}, "sites": [["Zr", "4d", "1/3", "2/3", 0], ["Zr", "6g", 0.2822, 0, 0.25], ["In", "2b", 0, 0, 0], ["Sb", "6g", 0.6156, 0, 0.25]], "relaxed_in": "r²SCAN", "before_relaxation": {"source": "a guess, made by putting other elements into another crystal's structure, and relaxing or resizing it with learned potentials", "space_group": "P6_3/mcm", "cell": {"a": 8.809, "c": 5.898}, "sites": [["Zr", "4d", "1/3", "2/3", 0], ["Zr", "6g", 0.282, 0, 0.25], ["In", "2b", 0, 0, 0], ["Sb", "6g", 0.6155, 0, 0.25]]}}, "values": {"formation_energy_eV_per_atom": -0.748, "energy_above_hull_meV_per_atom": 6, "cohesive_energy_eV_per_atom": 5.02, "band_gap_eV": 0.0, "states_at_fermi_level_per_eV_per_atom": 0.39, "unenhanced_sommerfeld_coefficient_mJ_per_K2_per_mol_of_atoms": 0.93, "density_g_per_cm3": 7.87, "volume_Å3_per_atom": 21.96, "magnetic_order": "none", "formation_energy_with_spin_orbit_eV_per_atom": -0.75, "band_gap_with_spin_orbit_eV": 0.0, "states_at_fermi_level_with_spin_orbit_per_eV_per_atom": 0.37, "dimensions_of_bonding": 3, "is_polar": false, "nearest_neighbours_Å": {"Zr–In": 2.89, "Zr–Sb": 2.93, "Zr–Zr": 2.95}, "neighbours": {"Zr1": "8 Zr (2 at 2.95 and 6 at 3.51 Å) and 6 Sb at 3.11 Å", "Zr2": "2 In at 2.89 Å, 5 Sb (1 at 2.93, 2 at 3.03 and 2 at 3.09 Å) and 4 Zr at 3.51 Å", "In": "6 Zr at 2.89 Å and 2 In at 2.95 Å", "Sb": "9 Zr at 2.93 to 3.11 Å"}, "shortest_distances_of_other_pairs_Å": {"Sb–Sb": 3.59, "In–Sb": 3.69}, "lowest_mixture_of_other_formulas": [{"formula": "Zr10Sb7", "space_group": "P-31m", "share_of_atoms": 0.792, "formation_energy_eV_per_atom": -0.831, "structure_is_from": "our own calculations"}, {"formula": "Zr2In3", "space_group": "P4/m", "share_of_atoms": 0.179, "formation_energy_eV_per_atom": -0.42, "structure_is_from": "Alexandria"}, {"formula": "Zr5InSb2", "space_group": "I4/mcm", "share_of_atoms": 0.029, "formation_energy_eV_per_atom": -0.691, "structure_is_by_analogy": true}], "energy_above_that_mixture_meV_per_atom": 6}, "notes_on_the_results": {"notes": ["The relaxed crystal is itself among the listed phases, one built by analogy with a form of Zr₅AlSb₃.", "No lower state came from starting with parallel spins."]}, "run_times": {"relaxation_and_ground_state": ["The learned potential PET-MAD, first guess at the structure, which DFT may not use (18 atoms): 18 s on 4 vCPUs (AMD EPYC).", "r²SCAN single point, 4 runs (18 atoms): from 19 s (96 k-points, light settings) to 38 s (96 k-points, spin-polarised, light settings) on 4 vCPUs (Intel Xeon), summing to 1.8 min.", "r²SCAN single point (18 atoms, 324 k-points): 10 s on 16 vCPUs (AMD EPYC).", "r²SCAN relaxation (18 atoms, 175 k-points, 5 steps): 8 s on 16 vCPUs (AMD EPYC).", "r²SCAN single point with band energies (18 atoms, 175 k-points, bands at 78 k-points): 19 s on 16 vCPUs (AMD EPYC).", "r²SCAN single point with density of states (18 atoms, 80 k-points, 640-point k-mesh for the density of states): 11 s on 16 vCPUs (AMD EPYC).", "r²SCAN+SOC single point with density of states (18 atoms, 80 k-points, 640-point k-mesh for the density of states): 35 s on 16 vCPUs (AMD EPYC).", "Together these used 31 vCPU-minutes."]}}